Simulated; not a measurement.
{"formula": "GaVO4", "space_group": "Cmcm", "property": "Seebeck coefficient against doping and temperature", "of": {"carriers": "holes"}, "method": {"name": "Boltzmann equation at a constant relaxation time, on HSE06's bands with spin–orbit coupling, as our own script fitted them to its levels and r²SCAN's", "program": "The DFT code and BoltzTraP2 26.3.1"}, "notes": ["BoltzTraP2 interpolated the bands from 140 k-points that symmetry leaves distinct, and misses further points near the edges by about 1 meV.", "Each mass is that of one parabolic band with as many holes and the same conductivity or Seebeck coefficient.", "The values without an axis are for grains of all orientations side by side.", "While one sign of carrier conducts, the coefficient depends on how the relaxation time changes with energy, and not on its length. The second set of values has scattering in proportion to the density of states, which in doped crystals missed measurements by more, nearly always falling short, and sometimes had the wrong sign.", "Doping only moves the Fermi level in the static crystal's bands, which is crude at 10²¹ per cm³. Phonon drag and polarons are left out, and whether the crystal can be so doped or so heated isn't calculated.", "The remaining notes are on the crystal's structure and ground state.", "In our tests on thirteen oxides of pentavalent V, the gap in r²SCAN was from 13% narrower than the measured one to 30% wider, and more often wider."], "caution": "Some of these results are doubtful; see the notes after them.", "values": {"net_doping_per_cm3": [1e+18, 1e+19, 1e+20, 1e+21], "seebeck_coefficient_microvolt_per_K": {"300 K": [575, 378, 191, 75], "600 K": [685, 487, 294, 138], "900 K": [758, 560, 364, 187]}, "seebeck_coefficient_with_scattering_by_density_of_states_microvolt_per_K": {"300 K": [518, 322, 140, 15], "600 K": [608, 410, 216, 53], "900 K": [667, 469, 273, 94]}, "seebeck_coefficient_by_axis_microvolt_per_K": {"a": {"300 K": [578, 381, 195, 85], "600 K": [696, 498, 306, 149], "900 K": [767, 569, 373, 193]}, "b": {"300 K": [570, 372, 184, 50], "600 K": [660, 462, 268, 102], "900 K": [727, 529, 333, 158]}, "c": {"300 K": [574, 377, 191, 80], "600 K": [691, 493, 301, 149], "900 K": [771, 573, 378, 203]}}, "conductivity_over_relaxation_time_1e18_per_ohm_m_s": {"300 K": [0.015, 0.15, 1.5, 13], "600 K": [0.014, 0.14, 1.4, 12], "900 K": [0.011, 0.11, 1.1, 9.9]}, "conductivity_over_relaxation_time_by_axis_1e18_per_ohm_m_s": {"a": {"300 K": [0.023, 0.23, 2.3, 21], "600 K": [0.022, 0.22, 2.1, 20], "900 K": [0.019, 0.19, 1.9, 17]}, "b": {"300 K": [0.015, 0.15, 1.4, 10], "600 K": [0.012, 0.12, 1.1, 8.4], "900 K": [0.0085, 0.085, 0.83, 6.5]}, "c": {"300 K": [0.0087, 0.086, 0.85, 7.5], "600 K": [0.0078, 0.078, 0.77, 7.0], "900 K": [0.0068, 0.068, 0.67, 6.1]}}, "fermi_level_below_the_valence_band_top_eV": {"300 K": [-0.11, -0.05, 0.02, 0.17], "600 K": [-0.28, -0.16, -0.03, 0.14], "900 K": [-0.48, -0.3, -0.12, 0.09]}, "conductivity_mass_in_electron_masses": {"300 K": [1.8, 1.8, 1.9, 2.1], "600 K": [2.0, 2.0, 2.1, 2.4], "900 K": [2.5, 2.5, 2.5, 2.8]}, "seebeck_mass_in_electron_masses": {"300 K": [1.9, 1.9, 1.9, 2.6], "600 K": [2.2, 2.2, 2.3, 2.7], "900 K": [2.6, 2.6, 2.6, 2.9]}, "highest_power_factor_over_relaxation_time_1e10_W_per_m_K2_s": {"300 K": 7.3, "600 K": 23, "900 K": 35}, "doping_at_that_power_factor_per_cm3": {"300 K": 1e+21, "600 K": 1e+21, "900 K": 1e+21}, "seebeck_coefficient_at_that_power_factor_microvolt_per_K": {"300 K": 75, "600 K": 138, "900 K": 187}, "with_a_coefficient_of_at_least_100_microvolt_per_K": {"highest_power_factor_over_relaxation_time_1e10_W_per_m_K2_s": {"300 K": 6.3}, "doping_at_that_power_factor_per_cm3": {"300 K": 4e+20}, "seebeck_coefficient_at_that_power_factor_microvolt_per_K": {"300 K": 101}}, "gap_of_these_bands_eV": 4.76}, "structure": {"cell": {"a": 5.576, "b": 8.194, "c": 6.017}, "sites": [["Ga", "4a", 0, 0, 0], ["V", "4c", 0, 0.3579, 0.25], ["O", "8f", 0, 0.238, 0.0297], ["O", "8g", 0.2338, 0.9794, 0.25]], "relaxed_in": "r²SCAN", "starting_structure": "a calculated one from the Alexandria database"}, "ground_state": {"method": "r²SCAN", "program": "dft", "energy_above_hull_meV_per_atom": 0, "magnetic_order": "none"}, "notes_on_the_results": {"notes": ["The bands are r²SCAN's, corrected by a fit to HSE06's own levels at 43 k-points. Near the edges the fit misses a point that is left out of it by about 4 meV, on average.", "The bands have a gap of 4.76 eV, against a gap of 3.56 eV in r²SCAN with spin–orbit coupling.", "Within 0.3 eV of their top, the valence bands have maxima at Γ (one valley), at the zone-boundary point k = (0, 1, 0) (one valley, 0.16 eV lower) and at the zone-boundary point k = (0, 1, 0) (one valley, 0.24 eV lower). Here k is in the reciprocal axes of the conventional cell. Valleys with a barrier of under 15 meV between them count as one.", "The highest power factor is sought among the dopings of 10¹⁷ to 10²¹ per cm³ that give the coefficient the carriers' own sign, and leave the Fermi level within 0.5 eV of the gap. At 300, 600 and 900 K it is still rising at one of those limits. At 300 K its coefficient is under 100 μV/K in size, so the carriers' own conduction of heat would leave a poor thermoelectric."], "on_the_method": {"known_error": "In our only tests with gaps over 1 eV in r²SCAN, on three oxides and TiCoSb, whose gaps reach 2.2 eV, it fell short of all 14 measured coefficients, typically by a third."}}, "run_times": {"this_property": ["r²SCAN+SOC single point with band energies, 3 runs (12 atoms, 60 k-points): from 7 s (bands at 12 k-points) to 20 s (bands at 112 k-points) on 16 vCPUs (AMD EPYC), summing to 41 s.", "r²SCAN+SOC single point with band energies (12 atoms, 60 k-points, bands at 8 k-points): 15 s on 4 vCPUs (AMD EPYC).", "Gaussian-process model of a hybrid's correction to the bands, 3 runs: 1 s each on 4 vCPUs (AMD EPYC), summing to 3 s.", "HSE06+SOC single point with band energies, 2 runs (12 atoms, 36 k-points, light settings): 73 s (bands at 18 k-points) and 79 s (bands at 13 k-points) on 16 vCPUs (AMD EPYC).", "BoltzTraP2, band interpolation and Boltzmann transport (12 atoms, 13 bands, 140 irreducible k-points): 6 s on 4 vCPUs (AMD EPYC).", "BoltzTraP2, band interpolation and search for valleys (12 atoms, 13 bands, 140 irreducible k-points): 2 s on 4 vCPUs (AMD EPYC).", "Together these used 53 vCPU-minutes."]}}